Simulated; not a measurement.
{"formula": "BaSr5O6", "space_group": "C2/m", "property": "Bader charges", "method": {"name": "r²SCAN, with Bader's analysis of the density", "program": "our DFT code", "known_error": "In our tests on over 100 crystals, our DFT code's and VASP's mean charges of an element differed by 0.01 e in the median, and by about 0.3 e at most, in perchlorates, where our DFT code's match a calculation with all the electrons."}, "notes": ["A Bader charge is not an oxidation state: in a salt it's usually smaller, and in an alloy it also counts how the atoms share the space.", "Our own script averages the atoms' charges, and gives any maximum of the density on a bond between two like atoms of a non-metal or metalloid to those atoms.", "The remaining notes are on the crystal's structure and ground state.", "The gap in r²SCAN is typically 20 to 30% too narrow, by our tests."], "values": {"mean_charges_e": {"Ba": 1.45, "Sr": 1.54, "O": -1.52}, "mean_basin_volumes_Å3": {"Ba": 23.6, "Sr": 17.2, "O": 17.4}}, "structure": {"cell": {"a": 6.405, "b": 11.094, "c": 6.397, "beta": 109.5}, "sites": [["Ba", "2a", 0, 0, 0], ["Sr", "2d", 0, 0.5, 0.5], ["Sr", "4g", 0, 0.3335, 0], ["Sr", "4h", 0, 0.1682, 0.5], ["O", "4i", 0.2595, 0, 0.7438], ["O", "8j", 0.2426, 0.3275, 0.7458]], "relaxed_in": "r²SCAN", "starting_structure": "a calculated one from the Alexandria database"}, "ground_state": {"method": "r²SCAN", "program": "our DFT code", "energy_above_hull_meV_per_atom": 16, "magnetic_order": "none"}, "run_times": {"this_property": ["Our DFT code, r²SCAN single point with Bader charges (12 atoms, 192 k-points): 23 s on 4 vCPUs (AMD EPYC)."]}}